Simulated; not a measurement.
{"formula": "CoSbS", "space_group": "P2_13", "property": "surface energy and band edges", "of": {"face": "(1 0 0)", "termination": "SbS, with Co at 0.62 Å beneath it as cut"}, "method": {"name": "r²SCAN on a slab, with HSE06 for the band edges that are marked so", "program": "dft", "known_error": "In our tests on ten faces, ionisation energies were on average 0.4 eV off in HSE06 and 0.8 in r²SCAN, and up to 1.1 and 1.7 too low (MgO), and seven faces' affinities 0.3 and 0.4 eV off on average, and up to 0.9 and 1.2; the surface energy is untested."}, "notes": ["The slab has no spin, so any moment that Co would take up at the face is left out.", "The band edges are the crystal's own, and leave out the face's states in the gap.", "The cut breaks 5.9 Co–S (2.34 Å) and 5.9 Co–Sb (2.51 Å) bonds per nm², for the two new faces together.", "The slab is bare and stoichiometric. A learned potential (PET-OMat) chose its cut and starting positions, from which r²SCAN relaxed it, with its middle held. A reconstruction may have been missed.", "The values leave out spin–orbit coupling.", "The remaining notes are on the crystal's structure and ground state.", "A real form can lie above another if it is made at high pressure or temperature. DFT can also misrank two forms, as r²SCAN puts rutile above anatase, and hcp Co above bcc."], "caution": "Some of these results are doubtful; see the notes after them.", "structure": {"cell": {"a": 5.832}, "sites": [["Co", "4a", 0.017, 0.017, 0.017], ["Sb", "4a", 0.3734, 0.3734, 0.3734], ["S", "4a", 0.6216, 0.6216, 0.6216]], "relaxed_in": "r²SCAN", "starting_structure": "a calculated one from the Materials Project", "slab": {"atoms": 36, "thickness_A": 17.5, "surface_cell": {"a": 5.83, "b": 5.83, "gamma": 90.0}}}, "values": {"surface_energy_J_per_m2": 0.97, "ionisation_energy_eV": 5.21, "electron_affinity_eV": 4.4, "ionisation_energy_hse06_eV": 5.53, "electron_affinity_hse06_eV": 4.12, "gap_at_face_eV": 0.49, "filled_surface_states_above_valence_top_eV": 0.2, "empty_surface_states_below_conduction_bottom_eV": 0.12, "tensile_surface_stress_averaged_over_directions_N_per_m": 0.0, "outer_atoms_move_out_from_slab_middle_A": {"S": -0.17, "Sb": 0.02}}, "ground_state": {"method": "r²SCAN", "program": "dft", "energy_above_hull_meV_per_atom": 21, "magnetic_order": "none"}, "notes_on_the_results": {"notes": ["The band edges in HSE06 rest on its gap for the crystal, of 1.40 eV. If this gap lies between the filled and the empty d levels of Co, HSE06 may overstate it, since in pyrite it sets such levels over 1 eV farther apart than GW does (Zhang and Jiang, 2021, Front. Chem. 9, 747972).", "The remaining notes are on the crystal's structure and ground state.", "The crystal lies 21 meV per atom above another structure of this formula, a measured one (COD 9004094) in space group Pbca.", "Without spin–orbit coupling, a narrow gap in r²SCAN of a compound of Sb, Te, Hg or Tl can be too wide as well as too narrow."]}, "run_times": {"this_property": ["The learned potential PET-OMat, first guess at the structure, which DFT may not use (12 atoms): 12 s on 4 vCPUs (AMD EPYC).", "The learned potential PET-OMat, screening and relaxations of candidate slabs, 3 runs (at most 128 atoms): from 76 s (1 face) to 3.2 min (7 faces) on 16 vCPUs (AMD EPYC), summing to 5.8 min.", "r²SCAN relaxation in a fixed cell, 3 runs (cell with vacuum): from 58 s (24 atoms, 16 k-points, 5 steps) to 5.9 min (48 atoms, 8 k-points, 18 steps) on 4 vCPUs, summing to 9.8 min.", "r²SCAN relaxation in a fixed cell (36 atoms, 35 k-points, cell with vacuum, 5 steps): 3.5 min on 16 vCPUs (Intel Xeon).", "r²SCAN single point, 5 runs: from 22 s (12 atoms, 150 k-points) to 2.9 min (24 atoms, 25 k-points, cell with vacuum) on 4 vCPUs, summing to 8.3 min.", "r²SCAN single point (36 atoms, 70 k-points, cell with vacuum): 88 s on 16 vCPUs (AMD EPYC).", "r²SCAN relaxation in a fixed cell, 6 runs (cell with vacuum): from 26 s (36 atoms, 16 k-points, 4 steps) to 3.3 min (60 atoms, 35 k-points, 7 steps) on 16 vCPUs (AMD EPYC), summing to 8.9 min.", "r²SCAN single point, 10 runs (cell with vacuum): from 15 s (36 atoms, 12 k-points) to 3.5 min (60 atoms, 70 k-points) on 16 vCPUs (AMD EPYC), summing to 13 min.", "r²SCAN single point, 2 runs: 16 s (12 atoms, 180 k-points) and 17 s (24 atoms, 9 k-points, cell with vacuum) on 4 vCPUs (AMD EPYC).", "r²SCAN single point with band energies, 3 runs (cell with vacuum): from 52 s (36 atoms, 25 k-points, bands at 28 k-points) to 3.4 min (60 atoms, 70 k-points, bands at 22 k-points) on 16 vCPUs (AMD EPYC), summing to 6.5 min.", "r²SCAN single point with band energies (12 atoms, 5×5×5 k-mesh, bands at 1 k-point): 5 s on 4 vCPUs (AMD EPYC).", "HSE06 single point with band energies (12 atoms, 5×5×5 k-mesh, bands at 5 k-points): 44 s on 16 vCPUs (AMD EPYC).", "HSE06 single point, 4 runs (cell with vacuum): from 57 s (24 atoms, 9 k-points) to 2.9 min (48 atoms, 6 k-points) on 16 vCPUs (AMD EPYC), summing to 9.0 min.", "Together these used 14 vCPU-hours.", "These runs were for 4 cuts of its faces together."]}}